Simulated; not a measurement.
{"property": "XPS core-level shifts at a defect", "host": "monoclinic ZrO₂", "formula": "ZrO2", "space_group": "P2_1/c", "defect": "Ta on a site of Zr next to a vacancy of O", "symbol": "Ta_Zr–v_O(+1)", "charge": 1, "series": ["Core-level shifts of Ta in monoclinic ZrO₂", "Core-level shifts of the host's atoms around a guest on a site of Zr next to a vacancy of O in monoclinic ZrO₂"], "method": "Every value is calculated by DFT, and not measured, in the plane-wave PAW program VASP 6.6.1. The cell has 144 sites, on a lattice from r²SCAN in our DFT code, with one mean-value k-point, a cutoff of 410 eV and the PAW files O, Ta_pv and Zr_sv. The start is the lowest state of this charge in an earlier search of many sites, shapes and spins, in r²SCAN and HSE06. Its relaxation is in the meta-GGA r²SCAN, as a closed shell. That state's bonds, charges and core levels are used to choose at most three atoms, within 5.5 Å of the defect. On that structure, r²SCAN, the screened hybrid HSE06 and the GGA PBEsol give each one's binding energy as the difference of two total energies (ΔSCF), without and with a whole core hole. Its electron leaves the cell, the valence electrons relax, and the atoms and the other core electrons are held. The hole has no spin, and there is no spin–orbit coupling. Such an energy holds a constant of the PAW file, so only its shift is given, from a reference in the same supercell. Our own code aligns each cell with the perfect one by its far atoms' core levels, and takes out the potential of a charged defect's images, as Kumagai and Oba's point charges (Phys. Rev. B 89, 195205) in the crystal's calculated static permittivity. Bader charges are from critic2, with the smooth valence density summed in the whole density's basins, so they can differ from all-electron ones. The warm-ups start from neutral atoms' density, which in a charged cell draws a harmless warning from VASP's mixer (BRMIX).", "definitions": "A positive shift is to a higher binding energy. It's that between two peaks of one sample, with one Fermi level, in the limit of few defects. A defect that moves the Fermi level also moves all the peaks together, which isn't counted. A charged defect's own potential is counted, with no screening by free carriers or by a nearby defect of the other sign. The initial-state part is from the Kohn–Sham core level in the ground state, and the screening part is the rest, which is negative where the electrons screen the hole better than at the reference. The final state is the one that an SCF with a closed shell reached, and there are no satellites, widths or intensities. Few atoms lie beside a dilute defect, so a shift doesn't show that its peak could be seen. A small v is a vacancy.", "lab_check": "This method missed its lab check, whose mark was a mean miss of 25%. On 36 shifts of a host's atom with one or two known bonds changed, r²SCAN's mean miss was 0.63 eV, or 56% of the measured shifts' mean size (59% in HSE06 and 52% in PBEsol). Of the 34 that were measured at 0.3 eV or more, it gave 33 the right sign and 1 almost no shift, but it gave the smaller shift of Si–H in silicon the wrong sign. All are lines of O, C, Si, Ge or As, so no metal's line was checked, and none was measured at a lone defect in a bulk crystal. They are of the same bond at a surface, at an interface or in a film, where its strain, screening and charge differ. Our shift was too large in 13 of the 14 where our defect was charged (mostly O–H), and too small in 15 of the 22 where it was neutral. On 6 shifts between two forms of a guest, mostly in heavily doped or implanted samples, r²SCAN's mean miss was 2.55 eV (89%), with every sign right. Most of that miss is from two shifts in SiO₂ between forms of opposite charge, which it made about 2.5 times too large.", "known_error": "In our tests in r²SCAN, a cell about twice as large moved 35 shifts at 16 charged defects by a mean 0.02 eV (1.5% of their mean size) and at most 0.08, and 12 shifts at 6 neutral ones by a mean 0.04 eV (6%) and at most 0.15, at a deep defect in silicon. A cutoff of 600 eV with harder PAW files for the light elements moved 20 shifts by a mean 0.01 eV (0.7%). Like atoms' core levels in the perfect cells differ by up to 0.04 eV, and mostly by under 0.01, so a shift of under 0.1 eV means little. Searching 61 defects again, with three times the random moves, found a lower state at 7 of their 183 stable charges (4%).", "notes": ["Any electrons in the empty site are counted in its neighbours' Bader charges, and can be shared out unevenly among like atoms, so only their sum is reliable.", "In our test on one pair of gas molecules, the frozen core of this PAW file for Ta made the Ta 4f shift 16% larger than all-electron ΔSCF's in PySCF."], "lines": [{"line": "Ta 4f", "atom": "Ta1", "which": "the defect's own Ta", "neighbours_in_r²SCAN": "6 O at 1.94 to 2.24 Å", "Bader_charge_in_r²SCAN_e": 2.46, "against": "the line of Ta_Zr(+1) in the same crystal", "shift_eV": {"r²SCAN": -1.08, "HSE06": -1.21, "PBEsol": -0.93}, "agreement_between_methods": "The three methods agree on the sign. They span 0.28 eV, or 26% of their mean size.", "parts_in_r²SCAN_eV": {"initial_state": -0.64, "screening": -0.44}, "alignment_and_images_included_in_r²SCAN_eV": -0.04, "reference_sites_in_r²SCAN": [{"neighbours": "7 O at 1.94 to 2.22 Å", "Bader_charge_e": 2.94}]}, {"line": "O 1s", "atom": "O2", "which": "the O whose bonds the defect changes most, or one of several such, which is on or near a site of its own, 1.9 Å from the nearest part of the defect", "neighbours_in_r²SCAN": "1 Ta at 1.94 Å and 2 Zr at 2.15 to 2.18 Å", "Bader_charge_in_r²SCAN_e": -1.27, "against": "the line of O on the same kind of site in the perfect crystal", "shift_eV": {"r²SCAN": 0.59, "HSE06": 0.6, "PBEsol": 0.58}, "shift_from_the_mean_line_of_all_its_sites_eV": {"r²SCAN": 0.36, "HSE06": 0.35, "PBEsol": 0.36}, "agreement_between_methods": "The three methods agree on the sign. They span 0.02 eV, or 3% of their mean size.", "parts_in_r²SCAN_eV": {"initial_state": 0.77, "screening": -0.18}, "alignment_and_images_included_in_r²SCAN_eV": 0.05, "reference_sites_in_r²SCAN": [{"share": 0.5, "neighbours": "4 Zr at 2.15 to 2.27 Å", "Bader_charge_e": -1.36, "shift_from_the_mean_eV": 0.22}, {"is_this_atom's": true, "share": 0.5, "neighbours": "3 Zr at 2.05 to 2.16 Å", "Bader_charge_e": -1.3, "shift_from_the_mean_eV": -0.22}]}, {"line": "Zr 3d", "atom": "Zr8", "which": "the Zr whose bonds the defect changes most, or one of several such, which is on or near a site of its own, 2.2 Å from the nearest part of the defect", "neighbours_in_r²SCAN": "6 O at 2.05 to 2.25 Å", "Bader_charge_in_r²SCAN_e": 2.28, "against": "the line of Zr in the perfect crystal", "shift_eV": {"r²SCAN": -0.67, "HSE06": -0.76, "PBEsol": -0.57}, "agreement_between_methods": "The three methods agree on the sign. They span 0.19 eV, or 29% of their mean size.", "parts_in_r²SCAN_eV": {"initial_state": -0.13, "screening": -0.54}, "alignment_and_images_included_in_r²SCAN_eV": 0.05, "reference_sites_in_r²SCAN": [{"neighbours": "7 O at 2.05 to 2.27 Å", "Bader_charge_e": 2.66}]}], "structure_in_r²SCAN": {"shape": "One Ta lies on a 7-fold site of Zr, with 6 O at 1.94 to 2.24 Å. A 4-fold site of O is empty, 2.24 Å from the Ta. The empty site of O is of kind 1 of 2, which has 4 Zr at 2.15 to 2.27 Å in the perfect crystal.", "largest_force_eV_per_Å": 0.03, "triplet_above_the_closed_shell_at_this_structure_and_k_point_eV": 1.3, "nearest_and_most_shifted_atoms": {"columns": "atom, x, y and z (Å from the defect's middle), Bader charge (e), and initial-state shift (eV; O 1s, Ta 4f and Zr 3d) from its own site in the perfect crystal, or for one of the defect's own atoms from its reference", "rows": ["Ta1 -0.577 0.512 -0.811 +2.46 -0.64", "O2 -1.714 -0.901 -0.122 -1.27 +0.77", "O3 -2.221 1.608 -1.080 -1.27 +0.42", "O4 0.108 1.864 0.531 -1.34 +0.71", "O5 0.940 -0.536 -1.664 -1.34 +0.59", "O6 -1.310 -0.136 -2.671 -1.28 +0.36", "Zr7 1.230 0.974 2.223 +2.46 +0.01", "Zr8 -0.987 -1.624 1.806 +2.28 -0.13", "O9 0.486 2.058 -2.032 -1.35 +0.22", "Zr10 1.704 -2.103 -0.414 +2.54 +0.01", "O11 0.162 -0.588 3.385 -1.37 +0.29", "O12 0.104 -3.150 0.570 -1.37 +0.22", "O13 2.941 -0.139 2.515 -1.31 +0.14", "O14 3.355 -0.927 -0.080 -1.30 +0.19", "O15 2.433 -2.743 1.496 -1.30 +0.19", "O16 -2.201 -0.141 2.526 -1.30 +0.14", "Zr17 -0.156 -1.656 -3.454 +2.67 +0.23", "Zr18 -3.490 -2.082 -0.410 +2.67 +0.24"]}, "references": {"Ta_Zr(+1)": "One Ta lies on a 7-fold site of Zr, with 7 O at 1.94 to 2.22 Å."}, "primitive_cell_Å": ["5.1534 0.0000 -0.0098", "0.0000 5.2249 0.0000", "-0.8617 0.0000 5.2606"], "supercell_matrix": [[-1, -2, -1], [1, -2, 1], [-2, 1, 1]], "nearest_image_Å": 12.5}, "run_times": ["r²SCAN relaxation in VASP, with core levels and a triplet's single point, 2 runs (143 to 144 atoms): 552 to 1,235 s each on 16 vCPUs (AMD EPYC, Intel Xeon).", "r²SCAN relaxation of the perfect cell in VASP, with core levels and Bader charges (144 atoms): 405 s on 16 vCPUs (AMD EPYC).", "r²SCAN single point in VASP, and its Bader charges in critic2, 3 runs (143 to 144 atoms): 271 to 333 s each on 16 vCPUs (AMD EPYC).", "r²SCAN single points without a core hole and with each, in VASP, from a semilocal warm-up, 4 runs (143 to 144 atoms): 319 to 978 s each on 16 vCPUs (AMD EPYC).", "HSE06 single point without a core hole, in VASP, from a semilocal warm-up, 3 runs (143 to 144 atoms): 1,105 to 1,351 s each on 16 vCPUs (AMD EPYC).", "HSE06 single point with a core hole, in VASP, from a semilocal warm-up, 7 runs (143 to 144 atoms): 871 to 1,692 s each on 16 vCPUs (AMD EPYC, Intel Xeon).", "PBEsol single points without a core hole and with each, in VASP, from a semilocal warm-up, 4 runs (143 to 144 atoms): 239 to 1,172 s each on 16 vCPUs (AMD EPYC).", "PBEsol single point without a core hole, in VASP, from a semilocal warm-up (144 atoms): 140 s on 16 vCPUs (AMD EPYC)."]}